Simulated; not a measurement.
{"formula": "Ba4CeS6", "space_group": "R-3c", "property": "refractive index and optical absorption", "method": {"name": "r²SCAN+rVV10 by independent particles, moved to HSE06's gap, without excitons, local fields, phonons or spin–orbit coupling", "program": "dft", "known_error": "In our tests on 54 crystals with direct gaps over 1.2 eV, it missed the refractive index measured below the gap by 3% on average, while Abbe numbers were about a quarter too high, and absorption near the edge was often only half the measured."}, "notes": ["r²SCAN+rVV10 misplaces the f levels of Ce, so the transitions from or to them are unreliable.", "The onsets share the error of HSE06's gap. In our three tests on gaps that end in an empty f level, HSE06 without spin–orbit coupling lay 0 to 1.1 eV above the measured optical gap.", "Coordinates of k are in the reciprocal axes of the conventional cell.", "The remaining notes are on the crystal's structure and ground state.", "r²SCAN leaves the 4f electron of trivalent Ce at the Fermi level, which can make an insulator a metal. A partly filled 4f shell has several states in r²SCAN, and a calculation can end in one that is up to 0.1 eV per atom above the lowest.", "The gap in r²SCAN+rVV10 is typically 20 to 30% too narrow, by our tests."], "caution": "Some of these results are doubtful; see the notes after them.", "values": {"refractive_index_at_long_wavelengths": 2.26, "electronic_permittivity": 5.12, "refractive_index_at_589_nm": 2.43, "refractive_index_at_589_nm_by_polarisation": {"across c": 2.42, "along c": 2.44}, "birefringence_at_long_wavelengths": 0.02, "birefringence_at_589_nm": 0.018, "abbe_number": null, "onset_of_direct_absorption_at_1_per_μm_eV": 2.79, "onset_above_band_gap_eV": 0.28, "onset_of_direct_absorption_at_10_per_μm_eV": 2.87, "direct_absorption_at_589_nm_per_μm": 0, "efficiency_of_an_ideal_solar_cell_0.5_μm_thick_by_direct_absorption_percent": 7.2}, "structure": {"cell": {"a": 12.212, "c": 15.17}, "sites": [["Ba", "6a", 0, 0, 0.25], ["Ba", "18e", 0.3726, 0, 0.25], ["Ce", "6b", 0, 0, 0], ["S", "36f", 0.0276, 0.1934, 0.3953]], "relaxed_in": "r²SCAN+rVV10", "starting_structure": "a guess, made by putting other elements into another crystal's structure, and relaxing or resizing it with learned potentials"}, "ground_state": {"method": "r²SCAN+rVV10", "program": "dft", "energy_above_hull_meV_per_atom": 0, "magnetic_order": "none"}, "notes_on_the_results": {"notes": ["Every transition is moved up by 1.09 eV, which makes the least direct gap 2.58 eV, as in HSE06. The band gap in HSE06 is 2.52 eV, and without phonons nothing is absorbed between the two.", "The transition across r²SCAN+rVV10's least direct gap, at a point near k = (0, 0, 1.19), is forbidden or nearly so: its Kane energy 2|p|²/m is under 0.01 eV. The first transition at that point whose mean Kane energy is 1 eV or more lies 2.21 eV higher.", "The polarisations' onsets lie close together: their spread, from where one reaches 1 per μm to where all do, is 0.03 eV.", "Up to 10 eV, the mean ε₂, smoothed by 0.1 eV, has peaks of 3.3 at 3.1 eV and 7.7 at 7.6 eV.", "The mean index rises by 0.2018 from 656 to 486 nm, for an Abbe number of 7.1, which doesn't count, since the crystal absorbs at or near those wavelengths.", "Sunlight (AM1.5G) offers 6.0 mA/cm² above the band gap of 2.52 eV, of which a film 500 nm thick on a mirror, with no reflection at its front, absorbs 3.5 by direct transitions. With only the radiative loss of a perfect absorber with that gap, a film's efficiency would be 7.2%.", "Spin–orbit coupling, which is left out, narrows the band gap by 0.06 eV, and may move the onsets by as much.", "The remaining notes are on the crystal's structure and ground state.", "Its Ce comes out tetravalent, with no moment, which is doubtful in a compound without N, O, F or Cl: in our tests Ce was trivalent in all 30 such compounds that had a gap and a measured structure, though most of their formulas ask for that. So the real crystal, if it exists, may have moments on Ce, and then a narrower gap or none, whatever the method's usual error."]}, "run_times": {"this_property": ["HSE06 single point with band energies (22 atoms, 3×3×3 k-mesh, bands at 4 k-points): 1.8 min on 32 vCPUs (Intel Xeon).", "r²SCAN+rVV10 single point with independent-particle optics (22 atoms, 32 k-points, 267 bands, k·p interpolation between the k-points): 2.2 min on 4 vCPUs (AMD EPYC).", "r²SCAN+rVV10 single point with independent-particle optics (22 atoms, 32 k-points, 1 k-point for the optics, 99 empty bands): 57 s on 4 vCPUs (AMD EPYC).", "Together these used 69 vCPU-minutes."]}}